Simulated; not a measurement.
{"property": "hyperfine couplings of a paramagnetic defect, as ESR and ENDOR would see them", "host": "Hf₀.₅Zr₀.₅O₂ in hafnia's polar orthorhombic form, with Hf and Zr in alternate (001) planes", "formula": "HfZrO4", "defect": "N on a site of O next to Y on a site of Zr", "symbol": "N_O–Y_Zr", "charge": 1, "spin_S": "1/2", "lies_on": "site 2 of O's 4 kinds (2 Hf and 1 Zr at a mean 2.11 Å in the crystal)", "method": "Every coupling is calculated by DFT, and not measured, in the plane-wave PAW program VASP 6.6.1 (a patched build), with the tensors as in Szász, Hornos, Marsman and Gali (Phys. Rev. B 88, 075202). Each is under its method's name: the screened hybrid HSE06; DD-PBE0, an unscreened hybrid with a share of 1/ε∞ = 0.205 of exact exchange (with ε∞ from r²SCAN in our DFT code); the meta-GGA r²SCAN; or the GGA PBEsol. With less exact exchange a trapped carrier tends to spread further. The cell has 144 sites, on r²SCAN's lattice from our DFT code, with the Γ point alone, a cutoff of 400 eV and the PAW files Hf_sv, N, O, Y_sv and Zr_sv_GW. The starting structure and the spin came from an earlier search over sites, shapes and spins, in r²SCAN and HSE06 in our DFT code. HSE06 relaxed it at that spin, aiming at forces under 0.05 eV/Å. Each method was then made self-consistent at that one structure and spin, from HSE06's orbitals. The contact term includes VASP's perturbative term for the core's polarisation at N and O, which VASP finds with a GGA's potential in every method. It leaves out the frozen core's polarisation at Hf, Y and Zr. No quadrupole coupling is given for Hf, as the field gradient there depends too much on the PAW file or on spin–orbit coupling. The calculation is scalar-relativistic, with no spin–orbit coupling, and so has no g shift and no orbital term. It has no vibrations either. Nuclear spins, moments and abundances are from EasySpin's table, after Stone (IAEA INDC(NDS)-0658 and 0650).", "lab_check": "For nuclei other than transition-metal guests' own, the method passed its check against 73 measured couplings of 45 centres: HSE06's median error in a coupling's size was 7%, with 65 within 30%. DD-PBE0's was 7%, r²SCAN's 10% and PBEsol's 19%. HSE06's median error in 16 measured quadrupole couplings' sizes was 8%, and 58 of 71 centres had the point group of their source's model. Signs weren't checked, and many of the measured values were read from abstracts or from others' tables. Another 8 measured centres have no finished calculation.", "known_error": "In tests in HSE06 on a few centres, the largest coupling of the atom with the most spin changed by up to 7% in a cell twice as large (5 centres, in SiC, AlN, Si₃N₄ and HfO₂), by up to 3% with a higher cutoff and finer grids (9 centres), and by under 1% when relaxed further (10). In the first two of those tests, weaker couplings changed by up to 11% and 6%. All of those were at the Γ point. For five more centres in smaller cells of InGaZnO₄, In₂O₃ and ZnO, three of them at a mean-value point, the higher cutoff and finer grids changed none by over 4%. In narrower gaps the spin reaches further, and the errors are larger: for Se⁺ in Si, in PBEsol, 512 sites on a mesh changed the nearest Si's coupling by about 20%, and a weaker one by over a factor of two. Each PAW file was tested on a few small radicals or free ions, against all-electron X2C in PySCF in the same functional, with the coupling's operator by our own code. Each isotope below has VASP's error in a for the worst test with s-like spin, and for the worst with pure p or d spin, whose a comes from polarisation alone, where there was such a test. Those errors are percentages of the all-electron HSE06 value, and a positive one lies on the side away from zero. With p or d spin, much of r²SCAN's and PBEsol's difference from HSE06 in a is this error in the core's treatment, so b and the atoms' spins compare the functionals more fairly. The field gradients weren't tested in that way. Quadrupole couplings of B, Zn, Ga, Ge and In may be somewhat off. Searching 61 defects again, with three times the random moves, found a lower state at 7 of their 183 stable charges (4%).", "definitions": "Couplings are for H = S·A·I, with the state's whole spin S, and include the sign of the isotope's magnetic moment. The isotropic part a is the contact term. The axial part b is half of the dipolar principal value of largest size, so an axial tensor has a + 2b along its axis and a − b across it. At g = 2, 28.0 MHz splits a line by 1 mT. Vzz is the electric field gradient's principal value of largest size, and η is |Vxx − Vyy|/|Vzz|. In the methods other than HSE06, b and Vzz are from the principal values whose axes lie nearest to HSE06's. An atom's spin is the net spin, in electrons, of all the space that is nearer to it than to any other atom, so a vacancy's is shared among its neighbours. The parts by angular momentum are those within its PAW sphere, which misses much of a diffuse orbital and can take in some of a neighbour's. Places are in Å from the defect's middle. They and the axes are in the Cartesian frame of the primitive cell below. A small v is a vacancy.", "notes": ["A small a of Zr is rough, and wasn't used in finding the point group. The couplings were calculated with VASP's fine grid doubled. "], "structure_in_HSE06": {"in_words": "One N lies 0.57 Å from a 3-fold site of O, with 1 O at 1.36 Å, 2 Hf at 2.16 to 2.23 Å and 1 Y at 2.62 Å. One Y lies on a 7-fold site of Zr, with 7 O at 2.15 to 3.02 Å and 1 N at 2.62 Å. Those two atoms are 2.62 Å apart. Of the host's other atoms, these have drawn apart: Hf–O from 2.14 to 3.09 Å.", "atoms_as_element_x_y_z_spin": ["N -0.56 -0.64 1.00 0.67", "Y 0.56 0.64 -1.00 0.02", "O -1.87 -0.93 0.79 0.22", "O 1.38 -1.20 -1.75 0.00", "Hf -1.83 0.95 1.71 -0.01", "O 1.94 1.69 0.37 0.00", "Hf 0.90 -2.22 1.58 0.01", "O -0.62 2.06 -2.29 0.00", "O -1.27 -0.45 -1.82 0.01", "O 2.14 1.71 -2.28 0.00", "O -0.73 2.05 0.36 0.01", "O -1.32 -0.27 3.47 0.03", "O -0.73 -3.14 0.25 0.00", "O 2.38 -0.97 0.79 0.00"]}, "spin_on_all_atoms_by_element": {"HSE06": {"Hf": 0.0, "N": 0.67, "O": 0.3, "Y": 0.02, "Zr": 0.01}, "DD-PBE0": {"Hf": 0.01, "N": 0.66, "O": 0.3, "Y": 0.02, "Zr": 0.01}, "r²SCAN": {"Hf": 0.0, "N": 0.66, "O": 0.31, "Y": 0.02, "Zr": 0.01}, "PBEsol": {"Hf": 0.01, "N": 0.6, "O": 0.36, "Y": 0.02, "Zr": 0.01}}, "isotopes": {"¹⁴N": {"I": "1", "γ/2π_MHz/T": 3.078, "Q_barn": 0.02044, "natural_abundance_percent": 99.632, "tests_on_radicals": {"with s-like spin": {"all_electron_a_in_HSE06_MHz": 127, "VASP's_error_percent": {"HSE06": 2, "r²SCAN": 13, "PBEsol": 5}}, "with pure p spin": {"all_electron_a_in_HSE06_MHz": 26.2, "VASP's_error_percent": {"HSE06": 6, "r²SCAN": 67, "PBEsol": 22}}, "VASP's_error_in_b_in_HSE06_percent": 3}}, "⁸⁹Y": {"I": "1/2", "γ/2π_MHz/T": -2.095, "natural_abundance_percent": 100.0, "tests_on_radicals": {"with pure d spin": "none", "with s-like spin": {"all_electron_a_in_HSE06_MHz": -782, "VASP's_error_percent": {"HSE06": 3, "r²SCAN": 4, "PBEsol": 3}}, "VASP's_error_in_b_in_HSE06_percent": 8}}, "¹⁷O": {"I": "5/2", "γ/2π_MHz/T": -5.774, "Q_barn": -0.0256, "natural_abundance_percent": 0.038, "tests_on_radicals": {"with s-like spin": {"all_electron_a_in_HSE06_MHz": -275, "VASP's_error_percent": {"HSE06": 3, "r²SCAN": 15, "PBEsol": 6}}, "with pure p spin": {"all_electron_a_in_HSE06_MHz": -58.8, "VASP's_error_percent": {"HSE06": 5, "r²SCAN": 69, "PBEsol": 19}}, "VASP's_error_in_b_in_HSE06_percent": 2}}, "¹⁷⁷Hf": {"I": "7/2", "γ/2π_MHz/T": 1.728, "Q_barn": 3.37, "natural_abundance_percent": 18.6, "tests_on_radicals": {"with pure d spin": "none", "with s-like spin": {"all_electron_a_in_HSE06_MHz": 511, "VASP's_error_percent": {"HSE06": 10, "r²SCAN": 10, "PBEsol": 12}}, "VASP's_error_in_b_in_HSE06_percent": -7}}, "⁹¹Zr": {"I": "5/2", "γ/2π_MHz/T": -3.975, "Q_barn": -0.176, "natural_abundance_percent": 11.22, "tests_on_radicals": {"with pure d spin": {"all_electron_a_in_HSE06_MHz": 241, "VASP's_error_percent": {"HSE06": 16, "r²SCAN": 58}}, "with s-like spin": {"all_electron_a_in_HSE06_MHz": -255, "VASP's_error_percent": {"HSE06": -12, "r²SCAN": -9, "PBEsol": -10}}, "VASP's_error_in_b_in_HSE06_percent": 0}}}, "about_the_shells": "No symmetry was imposed on the runs. The approximate point group has those of the crystal's operations that keep the nearby atoms within 0.07 Å (0.2 Å in a flexible network, if its bonds match), and the main spins and their couplings within 15%, in HSE06 or on a mesh if one was run. Spins and tensors are averaged over it, since the supercell and its k-point often have less symmetry than the defect. Where they split like nuclei by more than that, the group found is too low. A shell is the nuclei of one element that lie about as far from the defect's middle and whose principal values match within about 5% of the largest, by symmetry or by chance. Its values are their mean, and its place, neighbours and axis are those of one of them. Only the defect's own atoms, those with the most spin and the most strongly coupled are given, and none that lies nearly as close to the defect's image in the next cell. The values are for one frozen structure, whose spin can be gathered on fewer atoms than ESR finds. A real centre that hops or tunnels between like distortions shows their average, and one on another of the host's sites may differ.", "approximate_point_group": "C1", "shells": [{"nucleus": "¹⁴N", "count": 1, "role": "the defect's own and the one with the most spin in HSE06", "place_Å": "-0.56 -0.64 1.00", "neighbours": "1 O at 1.36 Å, 2 Hf at 2.16 to 2.23 Å and 1 Y at 2.62 Å", "spin_on_each_atom": {"HSE06": 0.673, "DD-PBE0": 0.663, "r²SCAN": 0.658, "PBEsol": 0.597}, "spin_in_its_sphere_in_HSE06": {"s": 0.016, "p": 0.444}, "isotropic_a_MHz": {"HSE06": 21.4, "DD-PBE0": 19.5, "r²SCAN": 42.0, "PBEsol": 12.8}, "core's_part_of_a_in_HSE06_MHz": -34.4, "axial_b_MHz": {"HSE06": 34.8, "DD-PBE0": 34.4, "r²SCAN": 35.0, "PBEsol": 30.3}, "principal_values_in_HSE06_MHz": [91.1, -14.6, -12.3], "axis_of_b_in_HSE06": "-0.09 -0.29 0.95", "quadrupole_coupling_eQVzz/h_MHz": {"HSE06": -6.88, "DD-PBE0": -6.83, "r²SCAN": -6.87, "PBEsol": -6.33}, "η_in_HSE06": 0.49}, {"nucleus": "⁸⁹Y", "count": 1, "role": "the defect's own", "place_Å": "0.56 0.64 -1.00", "from_the_nearest_atom_with_the_most_spin_Å": 2.62, "neighbours": "7 O at 2.15 to 3.02 Å and 1 N at 2.62 Å", "spin_on_each_atom": {"HSE06": 0.022, "DD-PBE0": 0.022, "r²SCAN": 0.021, "PBEsol": 0.024}, "spin_in_its_sphere_in_HSE06": {"s": 0.003, "p": 0.014, "d": 0.015, "f": 0.003}, "isotropic_a_MHz": {"HSE06": -15.8, "DD-PBE0": -15.8, "r²SCAN": -16.2, "PBEsol": -15.4}, "axial_b_MHz": {"HSE06": -2.89, "DD-PBE0": -2.9, "r²SCAN": -3.15, "PBEsol": -2.85}, "principal_values_in_HSE06_MHz": [-21.6, -12.9, -12.9], "axis_of_b_in_HSE06": "-0.37 -0.55 0.75"}, {"nucleus": "¹⁷O", "count": 1, "place_Å": "-1.87 -0.93 0.79", "from_the_nearest_atom_with_the_most_spin_Å": 1.36, "neighbours": "1 N at 1.36 Å, 1 Hf at 2.10 Å and 1 Zr at 2.26 Å", "spin_on_each_atom": {"HSE06": 0.223, "DD-PBE0": 0.226, "r²SCAN": 0.221, "PBEsol": 0.237}, "spin_in_its_sphere_in_HSE06": {"s": 0.004, "p": 0.178}, "isotropic_a_MHz": {"HSE06": -22.6, "DD-PBE0": -20.2, "r²SCAN": -34.6, "PBEsol": -9.87}, "core's_part_of_a_in_HSE06_MHz": 32.3, "axial_b_MHz": {"HSE06": -40.1, "DD-PBE0": -40.3, "r²SCAN": -38.8, "PBEsol": -40.0}, "principal_values_in_HSE06_MHz": [-103, 19.0, 16.0], "axis_of_b_in_HSE06": "-0.08 -0.41 0.91", "quadrupole_coupling_eQVzz/h_MHz": {"HSE06": -10.6, "DD-PBE0": -10.5, "r²SCAN": -10.7, "PBEsol": -9.82}, "η_in_HSE06": 0.46}, {"nucleus": "¹⁷O", "count": 1, "place_Å": "-1.32 -0.27 3.47", "from_the_nearest_atom_with_the_most_spin_Å": 2.61, "neighbours": "2 Zr at 2.04 to 2.12 Å and 1 Hf at 2.20 Å", "spin_on_each_atom": {"HSE06": 0.027, "DD-PBE0": 0.028, "r²SCAN": 0.033, "PBEsol": 0.038}, "spin_in_its_sphere_in_HSE06": {"s": 0.001, "p": 0.022}, "isotropic_a_MHz": {"HSE06": -6.35, "DD-PBE0": -6.08, "r²SCAN": -8.07, "PBEsol": -5.03}, "core's_part_of_a_in_HSE06_MHz": 3.68, "axial_b_MHz": {"HSE06": -4.75, "DD-PBE0": -4.87, "r²SCAN": -5.57, "PBEsol": -5.94}, "principal_values_in_HSE06_MHz": [-15.9, -1.72, -1.49], "axis_of_b_in_HSE06": "-0.60 0.18 0.78", "quadrupole_coupling_eQVzz/h_MHz": {"HSE06": 1.46, "DD-PBE0": 1.41, "r²SCAN": 1.27, "PBEsol": 1.15}, "η_in_HSE06": 0.66}, {"nucleus": "¹⁷⁷Hf", "count": 1, "place_Å": "0.90 -2.22 1.58", "from_the_nearest_atom_with_the_most_spin_Å": 2.23, "neighbours": "6 O at 2.07 to 2.29 Å and 1 N at 2.23 Å", "spin_on_each_atom": {"HSE06": 0.014, "DD-PBE0": 0.015, "r²SCAN": 0.013, "PBEsol": 0.018}, "spin_in_its_sphere_in_HSE06": {"p": 0.002, "d": 0.009}, "isotropic_a_MHz": {"HSE06": 6.98, "DD-PBE0": 7.49, "r²SCAN": 4.54, "PBEsol": 8.28}, "axial_b_MHz": {"HSE06": 4.0, "DD-PBE0": 4.08, "r²SCAN": 4.04, "PBEsol": 4.45}, "principal_values_in_HSE06_MHz": [15.0, 3.38, 2.59], "axis_of_b_in_HSE06": "0.70 -0.65 -0.28"}, {"nucleus": "¹⁷⁷Hf", "count": 1, "place_Å": "-1.83 0.95 1.71", "from_the_nearest_atom_with_the_most_spin_Å": 2.16, "neighbours": "6 O at 2.01 to 2.20 Å and 1 N at 2.16 Å", "spin_on_each_atom": {"HSE06": -0.011, "DD-PBE0": -0.011, "r²SCAN": -0.012, "PBEsol": -0.01}, "spin_in_its_sphere_in_HSE06": {"p": -0.001, "d": -0.012}, "isotropic_a_MHz": {"HSE06": -11.9, "DD-PBE0": -11.5, "r²SCAN": -12.8, "PBEsol": -10.7}, "axial_b_MHz": {"HSE06": 0.44, "DD-PBE0": 0.45, "r²SCAN": 0.5, "PBEsol": 0.59}, "principal_values_in_HSE06_MHz": [-12.4, -12.3, -11.0], "axis_of_b_in_HSE06": "0.71 0.60 -0.37"}, {"nucleus": "⁹¹Zr", "count": 1, "place_Å": "-2.05 -2.14 -1.11", "from_the_nearest_atom_with_the_most_spin_Å": 2.99, "neighbours": "7 O at 1.99 to 2.26 Å", "spin_on_each_atom": {"HSE06": 0.003, "DD-PBE0": 0.003, "r²SCAN": 0.003, "PBEsol": 0.004}, "spin_in_its_sphere_in_HSE06": {"s": 0.001, "p": 0.001, "d": 0.001}, "isotropic_a_MHz": {"HSE06": -5.74, "DD-PBE0": -5.96, "r²SCAN": -5.5, "PBEsol": -6.27}, "axial_b_MHz": {"HSE06": -1.36, "DD-PBE0": -1.39, "r²SCAN": -1.36, "PBEsol": -1.58}, "principal_values_in_HSE06_MHz": [-8.46, -4.48, -4.29], "axis_of_b_in_HSE06": "-0.06 0.68 0.73", "quadrupole_coupling_eQVzz/h_MHz": {"HSE06": -34.9, "DD-PBE0": -34.9, "r²SCAN": -34.0, "PBEsol": -34.6}, "η_in_HSE06": 0.7}, {"nucleus": "¹⁷O", "count": 1, "place_Å": "-0.73 2.05 0.36", "from_the_nearest_atom_with_the_most_spin_Å": 2.77, "neighbours": "2 Hf at 2.06 to 2.24 Å, 1 Zr at 2.15 Å and 1 Y at 2.34 Å", "spin_on_each_atom": {"HSE06": 0.009, "DD-PBE0": 0.009, "r²SCAN": 0.01, "PBEsol": 0.013}, "spin_in_its_sphere_in_HSE06": {"p": 0.008}, "isotropic_a_MHz": {"HSE06": -2.92, "DD-PBE0": -2.87, "r²SCAN": -3.35, "PBEsol": -2.7}, "core's_part_of_a_in_HSE06_MHz": 1.28, "axial_b_MHz": {"HSE06": -1.99, "DD-PBE0": -2.04, "r²SCAN": -2.26, "PBEsol": -2.49}, "principal_values_in_HSE06_MHz": [-6.89, -0.95, -0.91], "axis_of_b_in_HSE06": "0.07 0.94 -0.32", "quadrupole_coupling_eQVzz/h_MHz": {"HSE06": 1.28, "DD-PBE0": 1.26, "r²SCAN": 1.26, "PBEsol": 1.17}, "η_in_HSE06": 0.84}], "agreement_between_methods": {"about": "Each is against HSE06. The overlap is 1 − Σ|s − s′|/Σ(|s| + |s′|) over all atoms, and is 1 where their spins are the same. The counts and the mean are over the shells above that have a principal value of 5 MHz or more in HSE06, and the mean is of the changes' sizes, in the principal value whose axis lies nearest to that of HSE06's largest. DD-PBE0 has nearly HSE06's share of exact exchange in this host, so their agreement is little test.", "DD-PBE0": {"overlap_of_the_atoms'_spins": 0.99, "shells_with_the_same_sign_of_a": "8 of 8", "same_strongest_shell": true, "mean_change_in_the_largest_principal_value_percent": 2}, "r²SCAN": {"overlap_of_the_atoms'_spins": 0.98, "shells_with_the_same_sign_of_a": "8 of 8", "same_strongest_shell": true, "mean_change_in_the_largest_principal_value_percent": 12}, "PBEsol": {"overlap_of_the_atoms'_spins": 0.93, "shells_with_the_same_sign_of_a": "8 of 8", "same_strongest_shell": true, "mean_change_in_the_largest_principal_value_percent": 11}}, "host_crystal": {"space_group": "Pc", "primitive_cell_Å": ["0.0000 5.0511 0.0000", "-0.0077 0.0000 5.0781", "5.2654 0.0000 -0.0080"], "supercell_matrix": [[-2, 1, -1], [1, -2, -1], [-1, -2, 1]], "nearest_image_Å": 12.5}, "run_times": ["a rough start in PBEsol or PBEsol+U, an HSE06 relaxation, and the couplings in HSE06 and then in the three other methods, in VASP (144 atoms): 13,844 s on 16 vCPUs (AMD EPYC)."]}